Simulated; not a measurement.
{"material": "amorphous Ga₃₂In₂₄Sn₂₄Zn₂₀ oxide", "nominal_atomic_percent": {"Ga": 12.7, "In": 9.52, "O": 60.32, "Sn": 9.52, "Zn": 7.94}, "how_its_cells_were_made": "The learned potential PET-MAD-S 1.6 cooled 6 melts of about 99 atoms (starting temperature 3200 to 4100 K) at 71 to 89 K/ps, with its pressure corrected to DFT's, to 45% of their starting temperature, and then to 300 K in a few ps. VASP, in r²SCAN+rVV10 without spin, then relaxed each glass's atoms and volume at 0 K. Springs kept the hot anions from pairing. So fast a quench leaves more disorder than a real glass has, and the composition may really crystallise or unmix.", "cells": 6, "density": {"method": "The volume that VASP's r²SCAN+rVV10 gave after the learned potential's quench.", "known_error": "It was 4% from the measured density (root mean square) in 45 oxide glasses and dense films.", "g_per_cm3": 6.12}, "thermal_conductivity": {"method": "Calculated by the harmonic theory of Allen and Feldman, in r²SCAN+rVV10 without spin, by our plane-wave PAW DFT code. That relaxed each cell's atoms again at its volume, to 0.003 eV/Å, and found its force constants by perturbation theory, at 500 eV and Γ. They were interpolated to 4×4×4 wavevectors, with the long-ranged forces of the Born charges. A mode's diffusivity sums its couplings to the others by the heat flux, and we gave that sum's delta function a Gaussian's standard deviation of 1 to 1.1 meV, which is four spacings of the lower half of the modes. The modes have Bose–Einstein statistics, and the structure is frozen at every temperature. Anharmonicity, the long free paths of sound waves, any electrons' heat and a film's interfaces are left out.", "known_error": "It usually reads low, and it failed its check on films. For about 55 bulk oxide glasses at room temperature, it gave a median 0.8 of the measured value, and 0.65 to 1.1 for eight in ten. About a quarter of those were measured as diffusivities, which we multiplied by our own heat capacities. For 19 oxide and nitride films the median was 0.8 too, but that range was 0.5 to 1.6, and it predicted the changes between one laboratory's films no better than assuming none. In–Zn and In–Ga–Zn oxides read 0.45 to 0.75, and no oxide of Hf or Zr could be checked. Other temperatures are nearly unchecked, and the cold values can be much lower still, as Si₃N₄'s was at 100 K.", "numerical_tests": "In tests on three to fourteen oxide cells each, other k-points, a higher cutoff or HSE06 moved the value at 300 K by under 2%. Twice the atoms moved Al₂O₃'s by 2%, and SiO₂'s by −1 ± 8%. VASP's force constants, with our own sum, agreed within 3% in two cells.", "cautions": ["Some of these results are doubtful; see the notes after them."], "at_300_k_w_per_m_k": 0.796, "its_standard_error_over_the_cells": 0.02, "by_cell_at_300_k_w_per_m_k": {"1": 0.825, "2": 0.766, "3": 0.8, "4": 0.724, "5": 0.862, "6": 0.798}, "thermal_diffusivity_at_300_k_mm2_per_s": 0.312, "by_temperature_w_per_m_k": {"100 K": 0.448, "150 K": 0.588, "200 K": 0.684, "250 K": 0.75, "300 K": 0.796, "400 K": 0.852, "500 K": 0.883, "600 K": 0.901}, "notes_on_the_results": {"cautions": ["In cell 6, the Bragg reflections are near or over our limit for a glass, so there may be some crystalline order."]}}, "minimum_thermal_conductivity": {"method": "Cahill and Pohl's formula, for comparison, with the speeds of sound from Voigt's averages of VASP's r²SCAN+rVV10 elastic constants. For those a learned potential proposed how the ions follow a strain.", "known_error": "For about 75 oxides and nitrides, the value at 300 K was a median 1.0 times the measured one, and 0.7 to 1.6 for eight in ten. Such cells' Young's moduli average about a fifth under the measured ones, so the speeds are probably a tenth low.", "longitudinal_and_transverse_speeds_km_per_s": [5.21, 2.69], "at_300_k_w_per_m_k": 0.97, "at_high_temperature_w_per_m_k": 1.1}, "thermodynamics": {"method": "Our harmonic sums over the same r²SCAN+rVV10 modes of our DFT code, at constant volume.", "known_error": "They weren't checked against measurements. They leave out anharmonicity, expansion, the glass transition and the configurational entropy.", "heat_capacity_j_per_g_k": {"100 K": 0.182, "150 K": 0.267, "200 K": 0.332, "250 K": 0.381, "300 K": 0.416, "400 K": 0.461, "500 K": 0.487, "600 K": 0.502}, "vibrational_entropy_at_300_k_j_per_k_and_mole_of_atoms": 20.8, "zero_point_energy_mev_per_atom": 65.7}, "vibrations": {"method": "Our sums over the same harmonic r²SCAN+rVV10 modes and Allen–Feldman diffusivities of our DFT code, with the cells pooled. A participation ratio is 1 where all atoms share a mode's energy equally.", "known_error": "They weren't checked against measurements. In four cells of various glasses, VASP's wavenumbers agreed within about 5 cm⁻¹ (root mean square). So small a cell describes the lowest band poorly, and overstates a localised mode's participation ratio.", "columns": ["per cent of the modes", "their mean diffusivity in mm²/s", "per cent of the conductivity at 300 K", "their mean participation ratio at Γ", "per cent of the infrared intensity at Γ, by the Born charges of every cell"], "by_wavenumber_per_cm": {"0 to 50": [1.5, 0.911, 5.9, 0.17, 0.3], "50 to 100": [8.3, 0.481, 16.5, 0.27, 1.3], "100 to 150": [11.3, 0.413, 18.9, 0.33, 2.1], "150 to 200": [10.1, 0.383, 15.3, 0.39, 3.9], "200 to 250": [9.1, 0.319, 11.0, 0.4, 5.8], "250 to 300": [7.9, 0.239, 6.8, 0.39, 6.9], "300 to 350": [6.4, 0.197, 4.4, 0.33, 7.6], "350 to 400": [5.8, 0.193, 3.6, 0.26, 10.9], "400 to 450": [5.2, 0.218, 3.4, 0.24, 11.9], "450 to 500": [5.8, 0.223, 3.6, 0.24, 12.8], "500 to 550": [6.1, 0.22, 3.4, 0.23, 11.4], "550 to 600": [5.8, 0.204, 2.7, 0.22, 8.8], "600 to 650": [5.0, 0.201, 2.1, 0.2, 6.8], "650 to 700": [4.8, 0.172, 1.6, 0.16, 3.7], "700 to 750": [4.1, 0.124, 0.8, 0.12, 3.8], "750 to 800": [2.0, 0.056, 0.2, 0.06, 1.3], "800 to 850": [0.7, 0.018, 0.0, 0.03, 0.5], "850 to 900": [0.1, 0.01, 0.0, 0.01, 0.1]}}, "dielectric_response": {"method": "Perturbation theory in r²SCAN+rVV10 by our DFT code, on a shifted 2×2×2 mesh, with the ions' part from the harmonic modes at Γ. One soft mode can dominate that part in a cell, so these are medians over every cell.", "known_error": "These weren't themselves checked against measurements. In 356 oxide cells both constants were a median 2% above those of a method in VASP, whose static constant erred by about 25% against measured oxides. That one was 1.6 to 1.8 times too high for five of nine films with much La or Zr, and only 0.4 to 0.6 of the four highest measured constants, those of Nb₂O₅, SrTa₂O₆, LaLuO₃ and a bismuth borate.", "electronic_dielectric_constant": 4.12, "static_dielectric_constant": 14.3, "mean_born_charges_e": {"Ga": 2.98, "In": 3.29, "O": -2.07, "Sn": 3.99, "Zn": 2.15}}, "run_times": ["r²SCAN+rVV10 relaxation, perturbation theory with a field and Allen–Feldman sums in our DFT code, 6 runs (98 to 101 atoms): 516 to 650 s each on 16 vCPUs (AMD EPYC)."]}